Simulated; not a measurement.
{"material": "amorphous Si₇₁B₂₉ oxide", "family": "silicate glasses and oxynitrides", "design": {"base": "Si", "second": "B", "second_percent": 29, "third": null, "third_percent": 0, "fourth": null, "fourth_percent": 0, "nitrogen": 0}, "nominal_atomic_percent": {"B": 10.16, "O": 64.97, "Si": 24.87}, "method": "One cell of this glass, which learned potentials quenched from the melt and DFT then relaxed. One cell's values scatter about the glass's. Springs kept the hot anions from pairing. So fast a quench leaves more disorder than a real glass has, and the composition may really crystallise or unmix. VASP then calculated the cells in r²SCAN+rVV10 at one k-point, without spin. A cell counts as relaxed if no force is over 0.15 eV/Å. A learned potential proposes how the ions follow a strain or a field, and directions in which it slides are pinned. That can leave one cell's modulus a fifth too high. The moduli are Voigt's averages, an upper bound. Neighbours are counted within 1.32 times the cation's usual distance to its three nearest anions, and their means are over the cations. The mean bond length averages each kind of bond's median. The formation energy is from the elements' crystals and molecules, whose runs had their own cutoff and k-meshes, with no correction. The electrons' responses are plain r²SCAN's. The spectrum is of independent electrons on a finer mesh, with the empty bands raised by HSE06's shift. Tauc's line is fitted where α is 30,000 to 200,000 per cm, and no gap is given where it ends well below the cells' lowest transitions. The index is at 633 nm, from ε∞ in a finite field, with that spectrum's dispersion.", "check_against_measurements": {"summary": "Against measurements on dense films and bulk glasses of oxides and oxynitrides, this method's mean error, and its root-mean-square error in a change, were: density 1% low and 5% (45 cases); Young's modulus 18% low and 21% (29 cases); index 1% high and 3% (34 cases); dielectric constant κ 3% low and 37% (76 cases); Tauc gap 13% low and 23% (31 cases, and 1 with no value). Over amorphous materials of all sorts, they were 1% high and 2% for 50 bond lengths, and 1% high and 13% for 53 coordination numbers. No formation energy or thermal conductivity was compared.", "properties": {"density": {"bar": "met", "least_change_taken_as_resolved": "12%"}, "Young's modulus": {"bar": "missed, with an error in a change of 21% (23% among films), against a bar of 11% and 64% for predicting no change", "least_change_taken_as_resolved": "26%"}, "refractive index": {"bar": "missed, with an error in a change of 4.1% among films, against a bar of 3.5% and 19% for predicting no change", "least_change_taken_as_resolved": "7%"}, "dielectric constant κ": {"bar": "missed, with an error in a change of 37% (45% among films), against a bar of 15% and 90% for predicting no change", "least_change_taken_as_resolved": "57%"}, "Tauc gap": {"bar": "missed, with an error in a change of 23%, against a bar of 9% and 39% for predicting no change", "least_change_taken_as_resolved": "26%"}, "mean bond length": {"bar": "missed, with an error in a change of 2.7% among films, against a bar of 2% and 22% for predicting no change", "least_change_taken_as_resolved": "4%"}, "mean coordination number": {"bar": "missed, with an error in a change of 13% (15% among films), against a bar of 10% and 69% for predicting no change", "least_change_taken_as_resolved": "17%"}}}, "atoms_in_the_cell": {"B": 10, "O": 63, "Si": 24}, "density_g_per_cm3": 2.137, "youngs_modulus_gpa": 54.083, "mean_coordination": 3.676, "mean_bond_length_angstrom": 1.56, "formation_energy_ev_per_atom": -2.85, "static_dielectric_constant": 3.705, "refractive_index": 1.463, "tauc_gap_ev": 8.43, "bulk_modulus_gpa": 30.029, "shear_modulus_gpa": 22.538, "electronic_dielectric_constant": 2.12, "hse06_gap_between_levels_at_gamma_ev": 7.114, "failures": [], "structure_from_the_learned_potential": {"cubic_cell_side_angstrom": 11.166, "positions_angstrom": {"B": [[3.156, 10.355, 5.592], [8.487, 1.024, 1.617], [7.978, 2.402, 3.594], [7.22, 6.21, 9.941], [3.463, 8.694, 10.526], [0.102, 6.199, 5.687], [7.781, 1.341, 5.65], [8.532, 2.149, 10.698], [10.909, 6.677, 0.82], [2.116, 2.988, 4.898]], "O": [[1.866, 5.45, 8.836], [0.096, 0.409, 4.468], [4.666, 1.345, 7.588], [2.208, 2.579, 3.599], [0.156, 1.068, 1.957], [10.72, 4.473, 9.148], [11.124, 7.103, 8.471], [0.68, 9.521, 9.263], [0.31, 7.55, 11.084], [4.527, 1.567, 2.86], [3.529, 9.059, 5.441], [7.528, 9.955, 10.727], [10.972, 0.68, 7.081], [4.84, 4.101, 2.205], [10.056, 9.488, 6.453], [4.865, 1.117, 10.146], [2.771, 9.829, 10.815], [4.067, 0.191, 5.361], [2.902, 7.719, 9.76], [5.459, 7.68, 6.62], [1.037, 6.342, 4.685], [9.07, 10.718, 8.634], [7.8, 11.056, 1.999], [7.812, 5.721, 8.996], [3.733, 6.552, 4.838], [6.419, 1.413, 5.672], [4.731, 6.645, 1.592], [10.738, 7.087, 2.117], [2.527, 4.251, 5.18], [9.462, 8.665, 3.931], [8.692, 2.04, 2.495], [0.824, 0.523, 10.696], [6.578, 8.65, 1.633], [10.505, 5.425, 0.472], [2.315, 0.032, 3.038], [5.948, 10.235, 6.771], [1.606, 2.173, 5.871], [8.42, 0.387, 6.347], [9.03, 3.404, 10.728], [6.743, 2.955, 3.471], [3.278, 2.972, 9.25], [3.346, 4.802, 0.184], [2.5, 1.848, 1.129], [0.281, 9.638, 2.59], [5.522, 3.684, 10.315], [2.657, 5.472, 2.724], [6.673, 6.74, 11.001], [8.499, 2.163, 4.83], [0.394, 3.065, 0.12], [9.189, 8.979, 1.362], [6.254, 2.113, 1.041], [0.286, 5.268, 6.681], [2.609, 0.347, 8.854], [7.209, 8.764, 8.422], [9.431, 8.458, 9.8], [4.732, 8.573, 10.986], [7.8, 8.383, 5.879], [4.33, 5.547, 9.035], [3.01, 7.176, 7.249], [1.909, 10.647, 6.034], [10.135, 6.956, 5.729], [8.998, 1.144, 0.347], [7.429, 1.89, 9.92]], "Si": [[5.299, 0.489, 6.368], [9.656, 10.906, 7.139], [1.697, 10.622, 9.883], [5.585, 2.7, 2.39], [4.042, 4.236, 9.971], [0.353, 5.549, 8.269], [0.876, 0.719, 5.865], [0.938, 1.663, 0.66], [8.292, 9.503, 9.378], [7.756, 9.669, 1.141], [6.62, 8.767, 6.912], [6.003, 2.169, 10.61], [10.476, 4.111, 10.701], [3.069, 6.509, 8.704], [2.939, 1.488, 2.66], [3.958, 7.627, 6.022], [11.006, 8.178, 9.658], [9.372, 8.357, 5.509], [5.659, 7.651, 0.746], [3.87, 5.262, 1.661], [10.231, 8.575, 2.524], [3.804, 1.445, 8.947], [0.674, 11.128, 3.025], [2.48, 5.647, 4.34]]}}, "structure_relaxed_by_dft": {"cubic_cell_side_angstrom": 11.164, "positions_angstrom": {"B": [[3.156, 10.347, 5.588], [8.507, 1.027, 1.608], [7.994, 2.402, 3.578], [7.241, 6.234, 9.936], [3.453, 8.695, 10.54], [0.096, 6.209, 5.686], [7.783, 1.35, 5.645], [8.535, 2.136, 10.683], [10.904, 6.673, 0.82], [2.127, 2.982, 4.899]], "O": [[1.853, 5.454, 8.835], [0.102, 0.403, 4.481], [4.661, 1.348, 7.574], [2.25, 2.562, 3.605], [0.167, 1.07, 1.966], [10.712, 4.459, 9.142], [11.109, 7.096, 8.468], [0.67, 9.518, 9.251], [0.304, 7.55, 11.079], [4.552, 1.532, 2.839], [3.514, 9.048, 5.429], [7.51, 9.947, 10.737], [10.976, 0.684, 7.104], [4.82, 4.074, 2.203], [10.038, 9.503, 6.459], [4.861, 1.118, 10.134], [2.752, 9.83, 10.819], [4.068, 0.186, 5.345], [2.899, 7.714, 9.771], [5.447, 7.683, 6.632], [1.037, 6.355, 4.685], [9.072, 10.72, 8.657], [7.806, 11.063, 2.003], [7.838, 5.744, 8.995], [3.734, 6.544, 4.841], [6.417, 1.408, 5.648], [4.747, 6.618, 1.586], [10.728, 7.089, 2.119], [2.514, 4.257, 5.172], [9.456, 8.677, 3.934], [8.712, 2.051, 2.473], [0.815, 0.521, 10.695], [6.574, 8.646, 1.654], [10.503, 5.419, 0.471], [2.322, 0.014, 3.046], [5.935, 10.238, 6.775], [1.61, 2.169, 5.873], [8.415, 0.42, 6.387], [9.029, 3.394, 10.737], [6.754, 2.946, 3.453], [3.272, 2.974, 9.234], [3.345, 4.795, 0.178], [2.509, 1.829, 1.13], [0.278, 9.636, 2.589], [5.522, 3.681, 10.296], [2.652, 5.477, 2.718], [6.677, 6.767, 10.985], [8.517, 2.149, 4.814], [0.405, 3.064, 0.117], [9.183, 8.979, 1.362], [6.269, 2.116, 1.023], [0.272, 5.267, 6.675], [2.603, 0.346, 8.849], [7.204, 8.767, 8.425], [9.419, 8.452, 9.805], [4.72, 8.576, 11.01], [7.787, 8.39, 5.876], [4.322, 5.549, 9.024], [3.001, 7.185, 7.251], [1.915, 10.646, 6.054], [10.129, 6.971, 5.733], [9.003, 1.125, 0.328], [7.43, 1.879, 9.899]], "Si": [[5.296, 0.494, 6.354], [9.65, 10.919, 7.158], [1.687, 10.62, 9.876], [5.593, 2.684, 2.379], [4.041, 4.236, 9.957], [0.34, 5.54, 8.263], [0.879, 0.716, 5.882], [0.943, 1.661, 0.662], [8.282, 9.504, 9.388], [7.746, 9.671, 1.155], [6.61, 8.771, 6.916], [6.008, 2.165, 10.592], [10.473, 4.104, 10.699], [3.056, 6.514, 8.706], [2.961, 1.465, 2.659], [3.95, 7.624, 6.02], [10.994, 8.175, 9.653], [9.362, 8.368, 5.512], [5.66, 7.65, 0.754], [3.866, 5.249, 1.658], [10.223, 8.577, 2.526], [3.798, 1.445, 8.934], [0.68, 11.123, 3.034], [2.475, 5.651, 4.336]]}}, "run_times": ["melt and quench on the learned potential PET-MAD-S 1.6, 4 runs (97 to 100 atoms): 4,007 to 4,420 s each on 4 vCPUs (AMD EPYC, Intel Xeon).", "r²SCAN+rVV10 relaxation in VASP, 6 runs (97 to 100 atoms): 231 to 648 s each on 16 vCPUs (AMD EPYC, Intel Xeon).", "r²SCAN response to a field in VASP, 4 runs (97 to 100 atoms): 569 to 1,422 s each on 16 vCPUs (AMD EPYC, Intel Xeon).", "r²SCAN response to a field in VASP (again, by damped steps, as the Born charges had missed their sum rule), 3 runs (97 to 100 atoms): 1,090 to 2,147 s each on 16 vCPUs (AMD EPYC, Intel Xeon).", "r²SCAN+rVV10 force constants in VASP, 4 runs (97 to 100 atoms): 426 to 659 s each on 16 vCPUs (AMD EPYC, Intel Xeon).", "r²SCAN+rVV10 elastic constants in VASP, 6 runs (97 to 100 atoms): 658 to 1,314 s each on 16 vCPUs (AMD EPYC, Intel Xeon).", "HSE06 levels in VASP, 4 runs (97 to 100 atoms): 112 to 156 s each on 16 vCPUs (AMD EPYC, Intel Xeon).", "r²SCAN optical spectrum in VASP, 4 runs (97 to 100 atoms): 348 to 626 s each on 16 vCPUs (AMD EPYC, Intel Xeon).", "melt and quench on the learned potential PET-MAD-S 1.6 (with VASP's single points, to correct its pressure), 2 runs (97 to 100 atoms): 2,573 to 3,100 s each on 4 vCPUs (Intel Xeon)."]}